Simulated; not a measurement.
{"material": "amorphous Nd₀.₇Dy₀.₃O₁.₅ on InAs", "family": "amorphous insulators on silicon, germanium and other cubic channels", "design": {"channel": "InAs", "host": "Nd", "guest": "Dy", "share": 0.3, "nitrogen": 0}, "what": "one cell of amorphous Nd₀.₇Dy₀.₃O₁.₅", "formula": "Dy12Nd28O60", "method": "Quenched from the melt with the learned potential PET-MAD, which also gave the vibrations, and relaxed with its cell in r²SCAN (our DFT code). The gap with vibrations is from one snapshot, so its difference from the gap at rest is noisy. A gap is at Γ. It passes over one filled level for every 20 anions, and up to as many empty ones that are spread over fewer than ten atoms. The optical permittivity is from r²SCAN in VASP.", "check_against_measurements": {"summary": "This method failed its check, against internal photoemission from one group on 12 channels and photoemission from seven groups on silicon. Between channels, a change in the insulator's conduction edge over the channel's valence edge was 0.68 eV off (root mean square), where 0.5 was allowed and predicting no change gives 0.70. A change of insulator was 0.69 eV off for electrons, against 0.64, and 0.87 for holes, against 0.92. Without silica, both were about twice as far off as predicting no change. Against internal photoemission, the conduction edges of insulators other than silica lay 0.5 eV too low on silicon, on average, and 0.5 eV too high on germanium. Barriers for holes were 0.7 eV too high on average, and Al₂O₃'s and HfO₂'s on silicon 0.9 to 2.3 eV too high. Nine of the alloy channels weren't compared, SiGe among them. The channel's gap, which the barrier for electrons subtracts, is unchecked, as are the density, the permittivity and the bonds.", "properties": {}}, "known_limit": "Where our DFT code holds a lanthanide's 4f shell in the core, it uses pslibrary's PAW files with an added f projector. That projector was set by agreement with VASP, so a repeat in VASP isn't wholly independent.", "caveats": ["The learned potential treated Dy as Y. DFT has Dy with its 4f shell in the core, so the edges leave out any 4f levels.", "The learned potential treated Nd as La. DFT has Nd with its 4f shell in the core, so the edges leave out any 4f levels.", "By our own rule, a cell is partly crystallised if its cations' strongest Bragg peak is over half a perfect crystal's. Glassy ones have 0.15 to 0.4 of it, and some lie between.", "The hybrid's gaps of these glasses can miss those of real films by about 2 eV either way. Silica's is 9.9 eV against a measured 8.9 (Afanas'ev and Stesmans, 2000)."], "quench_ps": 14.4, "partly_crystallised": true, "density_g_cm3": 6.896, "optical_permittivity_zz": 3.976, "gap_ev": {"r2scan": 3.661, "hse06": 4.613, "dielectric_dependent_pbe0": 5.358, "dielectric_dependent_pbe0_with_vibrations": 5.05}, "cations": {"Dy": {"anions_around": 5.75, "median_bond_angstrom": 2.265}, "Nd": {"anions_around": 6.143, "median_bond_angstrom": 2.401}}, "largest_force_left_ev_angstrom": 0.04, "structure_from_learned_potential": {"lattice_angstrom": [[12.034, 0.0, 0.0], [0.0, 12.034, 0.0], [0.0, 0.0, 12.034]], "sites_fractional": [["O", 0.4834, 0.0659, 0.3464], ["Dy", 0.7841, 0.2575, 0.903], ["Nd", 0.0658, 0.7731, 0.3557], ["Dy", 0.3404, 0.6456, 0.3187], ["O", 0.1638, 0.242, 0.1961], ["O", 0.4285, 0.1382, 0.7032], ["O", 0.2063, 0.3943, 0.5159], ["Dy", 0.8253, 0.9254, 0.2594], ["Dy", 0.0435, 0.9194, 0.5829], ["Nd", 0.3035, 0.545, 0.859], ["O", 0.8008, 0.2539, 0.7081], ["O", 0.8115, 0.5861, 0.484], ["Nd", 0.1035, 0.5534, 0.5913], ["Nd", 0.2617, 0.0313, 0.8275], ["O", 0.2026, 0.8628, 0.4821], ["O", 0.5994, 0.4284, 0.6479], ["O", 0.626, 0.9331, 0.8462], ["O", 0.4567, 0.9128, 0.5443], ["Nd", 0.8384, 0.5759, 0.2994], ["O", 0.9868, 0.4043, 0.1664], ["Nd", 0.7918, 0.4234, 0.5813], ["Dy", 0.6025, 0.9583, 0.4326], ["O", 0.6184, 0.1922, 0.8516], ["O", 0.7102, 0.2707, 0.4819], ["O", 0.241, 0.9819, 0.2336], ["Nd", 0.2882, 0.2237, 0.5752], ["O", 0.2246, 0.1028, 0.4467], ["Nd", 0.0778, 0.6107, 0.1269], ["O", 0.7248, 0.3955, 0.2446], ["Nd", 0.6089, 0.5361, 0.8117], ["O", 0.0209, 0.728, 0.5343], ["O", 0.2456, 0.4939, 0.2598], ["Nd", 0.3137, 0.7786, 0.6268], ["O", 0.9427, 0.0531, 0.1694], ["O", 0.2097, 0.7276, 0.2243], ["O", 0.9066, 0.8738, 0.8974], ["O", 0.1508, 0.8934, 0.731], ["Nd", 0.3566, 0.4294, 0.1257], ["O", 0.9725, 0.3413, 0.9051], ["O", 0.6678, 0.041, 0.5921], ["O", 0.4498, 0.879, 0.0731], ["Nd", 0.4163, 0.4748, 0.575], ["Nd", 0.8161, 0.9924, 0.7699], ["O", 0.7189, 0.6326, 0.1621], ["Nd", 0.5673, 0.2395, 0.3398], ["O", 0.4728, 0.5801, 0.2011], ["Dy", 0.3364, 0.9561, 0.3918], ["O", 0.3539, 0.3949, 0.7316], ["O", 0.4622, 0.2964, 0.4969], ["Dy", 0.0002, 0.9909, 0.0099], ["O", 0.43, 0.8062, 0.3254], ["O", 0.1816, 0.4924, 0.016], ["Nd", 0.3227, 0.1345, 0.1264], ["O", 0.6303, 0.6721, 0.9553], ["O", 0.9738, 0.4229, 0.6656], ["O", 0.9661, 0.0785, 0.6345], ["O", 0.0792, 0.8171, 0.0468], ["O", 0.6892, 0.8331, 0.3428], ["O", 0.0334, 0.571, 0.34], ["Nd", 0.0882, 0.0872, 0.3091], ["O", 0.7752, 0.568, 0.7249], ["O", 0.961, 0.2346, 0.3726], ["O", 0.7457, 0.4366, 0.9296], ["O", 0.9201, 0.1131, 0.8879], ["O", 0.2796, 0.2823, 0.9967], ["Nd", 0.5695, 0.7721, 0.2001], ["Nd", 0.8033, 0.7469, 0.0163], ["Nd", 0.8489, 0.2539, 0.2055], ["Nd", 0.4272, 0.2681, 0.8704], ["O", 0.9528, 0.6217, 0.9753], ["Dy", 0.8613, 0.6986, 0.6213], ["Nd", 0.6062, 0.0445, 0.009], ["O", 0.4497, 0.6394, 0.7521], ["Dy", 0.1009, 0.3315, 0.0366], ["O", 0.9847, 0.641, 0.7412], ["Dy", 0.5214, 0.9847, 0.6991], ["O", 0.7322, 0.1912, 0.0649], ["O", 0.2087, 0.6364, 0.7246], ["Dy", 0.9086, 0.5058, 0.8411], ["Nd", 0.6038, 0.2355, 0.6462], ["O", 0.3883, 0.8913, 0.7732], ["Nd", 0.1099, 0.3861, 0.3374], ["O", 0.1839, 0.0196, 0.0029], ["O", 0.2846, 0.7268, 0.9507], ["O", 0.9133, 0.7547, 0.2286], ["O", 0.1935, 0.1843, 0.7423], ["O", 0.966, 0.9549, 0.4018], ["O", 0.4584, 0.2774, 0.1821], ["Nd", 0.4762, 0.7845, 0.9076], ["O", 0.8708, 0.8725, 0.642], ["O", 0.7319, 0.0743, 0.3387], ["O", 0.7167, 0.8992, 0.1077], ["Nd", 0.0095, 0.2376, 0.738], ["Nd", 0.6332, 0.4817, 0.0948], ["Dy", 0.2529, 0.8521, 0.0955], ["O", 0.4726, 0.4529, 0.954], ["Nd", 0.0827, 0.7556, 0.8565], ["O", 0.4215, 0.0967, 0.9624], ["O", 0.3183, 0.6234, 0.4983], ["Nd", 0.8406, 0.1256, 0.492]]}, "structure_after_r2scan": {"lattice_angstrom": [[11.671, 0.562, -0.488], [0.562, 12.018, -0.127], [-0.488, -0.127, 11.978]], "sites_fractional": [["O", 0.513, 0.0019, 0.3457], ["Dy", 0.7791, 0.2738, 0.9084], ["Nd", 0.1134, 0.7384, 0.3803], ["Dy", 0.372, 0.6181, 0.3067], ["O", 0.1682, 0.2265, 0.1888], ["O", 0.4276, 0.1415, 0.7002], ["O", 0.1929, 0.3889, 0.5228], ["Dy", 0.8515, 0.9288, 0.2669], ["Dy", 0.024, 0.9146, 0.5767], ["Nd", 0.3039, 0.5445, 0.8686], ["O", 0.7773, 0.287, 0.7162], ["O", 0.8397, 0.5752, 0.4948], ["Nd", 0.0592, 0.5406, 0.5821], ["Nd", 0.2458, 0.0215, 0.8246], ["O", 0.2024, 0.8669, 0.4988], ["O", 0.5726, 0.4489, 0.6074], ["O", 0.6475, 0.9296, 0.8636], ["O", 0.5012, 0.8947, 0.5546], ["Nd", 0.8337, 0.634, 0.3141], ["O", 0.0107, 0.4268, 0.1608], ["Nd", 0.7639, 0.4308, 0.5707], ["Dy", 0.6598, 0.9373, 0.4818], ["O", 0.6182, 0.1939, 0.856], ["O", 0.6983, 0.2742, 0.4664], ["O", 0.2497, 0.9664, 0.238], ["Nd", 0.2778, 0.2141, 0.5818], ["O", 0.2477, 0.0939, 0.4452], ["Nd", 0.054, 0.6203, 0.1196], ["O", 0.7612, 0.4705, 0.2333], ["Nd", 0.5842, 0.5268, 0.79], ["O", 0.0045, 0.7365, 0.5353], ["O", 0.3208, 0.4369, 0.3068], ["Nd", 0.2904, 0.7542, 0.6472], ["O", 0.9539, 0.0335, 0.1714], ["O", 0.2169, 0.6884, 0.219], ["O", 0.9035, 0.882, 0.8813], ["O", 0.1341, 0.8809, 0.7373], ["Nd", 0.3874, 0.3909, 0.1284], ["O", 0.967, 0.3501, 0.9087], ["O", 0.6553, 0.0647, 0.6203], ["O", 0.4306, 0.8857, 0.0826], ["Nd", 0.38, 0.4555, 0.5398], ["Nd", 0.8092, 0.0138, 0.7599], ["O", 0.7058, 0.6978, 0.1525], ["Nd", 0.5574, 0.1842, 0.3511], ["O", 0.4799, 0.5482, 0.1789], ["Dy", 0.3587, 0.9331, 0.4128], ["O", 0.3843, 0.3899, 0.723], ["O", 0.4439, 0.2651, 0.4915], ["Dy", 0.9995, 0.9891, 0.0076], ["O", 0.4257, 0.7832, 0.3147], ["O", 0.1971, 0.4926, 0.0279], ["Nd", 0.3263, 0.0957, 0.1102], ["O", 0.6204, 0.6756, 0.9309], ["O", 0.9557, 0.4148, 0.6668], ["O", 0.9485, 0.0836, 0.6396], ["O", 0.0755, 0.8099, 0.0441], ["O", 0.7355, 0.8091, 0.368], ["O", 0.0485, 0.5585, 0.3667], ["Nd", 0.1024, 0.0849, 0.3026], ["O", 0.742, 0.5815, 0.7106], ["O", 0.9747, 0.25, 0.363], ["O", 0.7342, 0.4532, 0.922], ["O", 0.9175, 0.124, 0.8861], ["O", 0.2876, 0.2666, 0.0017], ["Nd", 0.5732, 0.8365, 0.2231], ["Nd", 0.7675, 0.7875, 0.9839], ["Nd", 0.8657, 0.3153, 0.2022], ["Nd", 0.4138, 0.2573, 0.8634], ["O", 0.9238, 0.6409, 0.9666], ["Dy", 0.8317, 0.7088, 0.6169], ["Nd", 0.6168, 0.0848, 0.023], ["O", 0.426, 0.6487, 0.7725], ["Dy", 0.1135, 0.3367, 0.0349], ["O", 0.9592, 0.643, 0.7375], ["Dy", 0.5224, 0.983, 0.7164], ["O", 0.7465, 0.2241, 0.0765], ["O", 0.1893, 0.616, 0.718], ["Dy", 0.8854, 0.5157, 0.8356], ["Nd", 0.587, 0.2472, 0.6457], ["O", 0.3802, 0.8916, 0.7582], ["Nd", 0.1389, 0.3842, 0.3301], ["O", 0.1836, 0.0054, 0.997], ["O", 0.2819, 0.7271, 0.9453], ["O", 0.9527, 0.7587, 0.2452], ["O", 0.1893, 0.1914, 0.7501], ["O", 0.9767, 0.9846, 0.4066], ["O", 0.4894, 0.205, 0.1627], ["Nd", 0.4583, 0.7954, 0.9118], ["O", 0.8242, 0.8897, 0.6084], ["O", 0.7343, 0.0563, 0.3646], ["O", 0.7149, 0.9329, 0.1167], ["Nd", 0.9943, 0.2419, 0.7472], ["Nd", 0.6397, 0.5366, 0.08], ["Dy", 0.2537, 0.8276, 0.1105], ["O", 0.4695, 0.4366, 0.9566], ["Nd", 0.0684, 0.7522, 0.8537], ["O", 0.4211, 0.0717, 0.9376], ["O", 0.3007, 0.6329, 0.4796], ["Nd", 0.8615, 0.1505, 0.4712]]}, "run_times": ["r²SCAN and HSE06 on the channel's crystal in our DFT code (8 atoms): 52 s on 16 vCPUs (AMD EPYC).", "melt, quench and vibrations of the glass with PET-MAD, 6 runs (100 atoms): 1,893 to 3,154 s each on 4 vCPUs (AMD EPYC).", "r²SCAN relaxation of the glass in our DFT code, 6 runs (100 atoms): 210 to 644 s each on 16 vCPUs (Intel Xeon).", "levels of the glass in our DFT code, once with HSE06 and twice with dielectric-dependent PBE0, 6 runs (100 atoms): 318 to 732 s each on 16 vCPUs (Intel Xeon).", "melt and quench of the insulator on the channel with PET-MAD, 10 runs (240 atoms): 828 to 2,774 s each on 16 vCPUs (AMD EPYC, Intel Xeon).", "r²SCAN relaxation of the stack in our DFT code, 10 runs (240 atoms): 406 to 1,346 s each on 16 vCPUs (AMD EPYC, Intel Xeon)."]}